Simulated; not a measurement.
{"formula": "Ba3NiRu2O9", "space_group": "P6_3/mmc", "property": "infrared spectrum", "method": {"name": "r²SCAN+U (U = 2.4 eV on Ni), from the harmonic vibrations at Γ and the Born charges, with those charges from Berry phases, and with the electronic permittivity in PBEsol+U (U = 6.2 eV on Ni and 3.5 eV on Ru)", "program": "dft", "known_error": "In our tests of r²SCAN on 200 measured infrared and Raman lines of 41 crystals, half of the frequencies were within 1.6% and nine in ten within 7%, soft ones worst, but no intensity was compared with a measurement; none of those tests was on a magnet."}, "notes": ["By symmetry, the optical modes are 5A1g + 6E1g + 8E2g, seen in Raman spectra alone; 6A2u + 8E1u, seen in infrared spectra alone; and A1u + 2A2g + 6B1g + 2B1u + B2g + 6B2u + 7E2u, seen in neither.", "Only a few kinds of bond are examined in naming a mode's motion, so it may also stretch others.", "The magnetic order has less symmetry than the atoms, and the modes are averaged over its domains, so any splitting that it causes is left out.", "The lines are at their harmonic, transverse frequencies. Stability away from Γ wasn't calculated. Intensities are areas, averaged over directions and for a mole of the formula as it's written. A relative one has the largest as 100, and is null where symmetry forbids the line. Brackets give the direction of the field that is absorbed. Only the main shares of the kinetic energy are given.", "The remaining notes are on the crystal's structure and ground state.", "A non-collinear magnetic order, of which none was calculated, may be lower.", "r²SCAN+U can choose the wrong magnetic order, or give one to a crystal that really has none."], "caution": "The crystal's structure or ground state is in some doubt; see the notes after the results.", "values": {"infrared_active_lines": 14, "strongest_line_cm-1": 630, "its_intensity_km_per_mol": 3808, "total_intensity_km_per_mol": 12956, "highest_polar_longitudinal_frequency_cm-1": 708, "lines": [{"frequency_cm-1": 60, "symmetry": "E2u", "relative_intensity": null, "raman_active": false, "kinetic_energy": "Ba 55%, O 20%, Ru 15%"}, {"frequency_cm-1": 63, "symmetry": "E2g", "relative_intensity": null, "raman_active": true, "kinetic_energy": "Ba 66%, Ru 21%"}, {"frequency_cm-1": 82, "symmetry": "E1g", "relative_intensity": null, "raman_active": true, "kinetic_energy": "Ba 44%, O 37%, Ru 19%"}, {"frequency_cm-1": 86, "symmetry": "B1g", "relative_intensity": null, "raman_active": false, "kinetic_energy": "Ba 98%"}, {"frequency_cm-1": 97, "symmetry": "A1g", "relative_intensity": null, "raman_active": true, "kinetic_energy": "Ba 99%"}, {"frequency_cm-1": 97, "symmetry": "A2u (∥ c)", "relative_intensity": 2, "raman_active": false, "kinetic_energy": "Ba 94%"}, {"frequency_cm-1": 99, "symmetry": "B2u", "relative_intensity": null, "raman_active": false, "kinetic_energy": "Ba 97%"}, {"frequency_cm-1": 101, "symmetry": "B1g", "relative_intensity": null, "raman_active": false, "kinetic_energy": "Ba 95%"}, {"frequency_cm-1": 109, "symmetry": "E1u (⊥ c)", "relative_intensity": 0, "raman_active": false, "kinetic_energy": "Ba 98%"}, {"frequency_cm-1": 111, "symmetry": "A2u (∥ c)", "relative_intensity": 7, "raman_active": false, "kinetic_energy": "Ba 53%, Ru 27%, O 16%"}, {"frequency_cm-1": 115, "symmetry": "E2g", "relative_intensity": null, "raman_active": true, "kinetic_energy": "Ba 99%"}, {"frequency_cm-1": 117, "symmetry": "A2g", "relative_intensity": null, "raman_active": false, "kinetic_energy": "O 100%"}, {"frequency_cm-1": 124, "symmetry": "E1g", "relative_intensity": null, "raman_active": true, "kinetic_energy": "Ba 55%, O 36%"}, {"frequency_cm-1": 132, "symmetry": "E1u (⊥ c)", "relative_intensity": 21, "raman_active": false, "kinetic_energy": "Ba 50%, Ru 24%, O 19%"}, {"frequency_cm-1": 132, "symmetry": "E2u", "relative_intensity": null, "raman_active": false, "kinetic_energy": "Ba 45%, O 25%, Ru 21%"}, {"frequency_cm-1": 141, "symmetry": "E2g", "relative_intensity": null, "raman_active": true, "kinetic_energy": "O 39%, Ba 32%, Ru 28%"}, {"frequency_cm-1": 152, "symmetry": "B1g", "relative_intensity": null, "raman_active": false, "kinetic_energy": "Ru 69%, O 25%"}, {"frequency_cm-1": 165, "symmetry": "B1u", "relative_intensity": null, "raman_active": false, "kinetic_energy": "O 100%"}, {"frequency_cm-1": 173, "symmetry": "B2g", "relative_intensity": null, "raman_active": false, "kinetic_energy": "O 100%"}, {"frequency_cm-1": 174, "symmetry": "B2u", "relative_intensity": null, "raman_active": false, "kinetic_energy": "Ni 62%, Ru 23%"}, {"frequency_cm-1": 180, "symmetry": "E2g", "relative_intensity": null, "raman_active": true, "kinetic_energy": "O 86%"}, {"frequency_cm-1": 211, "symmetry": "E1u (⊥ c)", "relative_intensity": 3, "raman_active": false, "kinetic_energy": "O 48%, Ni 41%"}, {"frequency_cm-1": 216, "symmetry": "E2u", "relative_intensity": null, "raman_active": false, "kinetic_energy": "Ni 72%, O 28%"}, {"frequency_cm-1": 220, "symmetry": "A2u (∥ c)", "relative_intensity": 15, "raman_active": false, "kinetic_energy": "Ni 84%"}, {"frequency_cm-1": 222, "symmetry": "A1u", "relative_intensity": null, "raman_active": false, "kinetic_energy": "O 100%"}, {"frequency_cm-1": 225, "symmetry": "E1u (⊥ c)", "relative_intensity": 23, "raman_active": false, "kinetic_energy": "O 57%, Ni 42%"}, {"frequency_cm-1": 243, "symmetry": "A1g", "relative_intensity": null, "raman_active": true, "kinetic_energy": "Ru 76%, O 24%"}, {"frequency_cm-1": 253, "symmetry": "E1g", "relative_intensity": null, "raman_active": true, "kinetic_energy": "Ru 59%, O 40%"}, {"frequency_cm-1": 257, "symmetry": "A2g", "relative_intensity": null, "raman_active": false, "kinetic_energy": "O 100%"}, {"frequency_cm-1": 267, "symmetry": "B2u", "relative_intensity": null, "raman_active": false, "kinetic_energy": "Ru 56%, Ni 33%"}, {"frequency_cm-1": 269, "symmetry": "B1u", "relative_intensity": null, "raman_active": false, "kinetic_energy": "O 100%"}, {"frequency_cm-1": 272, "symmetry": "E2u", "relative_intensity": null, "raman_active": false, "kinetic_energy": "O 50%, Ru 42%"}, {"frequency_cm-1": 300, "symmetry": "E2u", "relative_intensity": null, "raman_active": false, "kinetic_energy": "O 86%"}, {"frequency_cm-1": 307, "symmetry": "E1u (⊥ c)", "relative_intensity": 8, "raman_active": false, "kinetic_energy": "O 96%"}, {"frequency_cm-1": 324, "symmetry": "A2u (∥ c)", "relative_intensity": 36, "raman_active": false, "kinetic_energy": "O 73%, Ru 27%"}, {"frequency_cm-1": 332, "symmetry": "E1g", "relative_intensity": null, "raman_active": true, "kinetic_energy": "O 96%"}, {"frequency_cm-1": 334, "symmetry": "E2g", "relative_intensity": null, "raman_active": true, "kinetic_energy": "O 98%"}, {"frequency_cm-1": 360, "symmetry": "B1g", "relative_intensity": null, "raman_active": false, "kinetic_energy": "O 94%"}, {"frequency_cm-1": 369, "symmetry": "A1g", "relative_intensity": null, "raman_active": true, "kinetic_energy": "O 92%"}, {"frequency_cm-1": 372, "symmetry": "B2u", "relative_intensity": null, "raman_active": false, "kinetic_energy": "O 92%"}, {"frequency_cm-1": 389, "symmetry": "E2g", "relative_intensity": null, "raman_active": true, "kinetic_energy": "O 88%"}, {"frequency_cm-1": 393, "symmetry": "E1u (⊥ c)", "relative_intensity": 11, "raman_active": false, "kinetic_energy": "O 85%"}, {"frequency_cm-1": 421, "symmetry": "E1g", "relative_intensity": null, "raman_active": true, "kinetic_energy": "O 99%", "motion": "stretches Ru–O"}, {"frequency_cm-1": 425, "symmetry": "E2u", "relative_intensity": null, "raman_active": false, "kinetic_energy": "O 100%", "motion": "stretches Ru–O"}, {"frequency_cm-1": 496, "symmetry": "A2u (∥ c)", "relative_intensity": 56, "raman_active": false, "kinetic_energy": "O 83%, Ru 16%", "motion": "stretches Ru–O"}, {"frequency_cm-1": 500, "symmetry": "E2g", "relative_intensity": null, "raman_active": true, "kinetic_energy": "O 88%", "motion": "stretches Ru–O"}, {"frequency_cm-1": 500, "symmetry": "E1u (⊥ c)", "relative_intensity": 34, "raman_active": false, "kinetic_energy": "O 88%", "motion": "stretches Ru–O"}, {"frequency_cm-1": 570, "symmetry": "B1g", "relative_intensity": null, "raman_active": false, "kinetic_energy": "O 86%", "motion": "stretches Ru–O"}, {"frequency_cm-1": 583, "symmetry": "E1g", "relative_intensity": null, "raman_active": true, "kinetic_energy": "O 92%", "motion": "stretches Ru–O"}, {"frequency_cm-1": 587, "symmetry": "A1g", "relative_intensity": null, "raman_active": true, "kinetic_energy": "O 90%", "motion": "stretches Ru–O"}, {"frequency_cm-1": 589, "symmetry": "B2u", "relative_intensity": null, "raman_active": false, "kinetic_energy": "O 89%", "motion": "stretches Ru–O"}, {"frequency_cm-1": 593, "symmetry": "E2g", "relative_intensity": null, "raman_active": true, "kinetic_energy": "O 87%", "motion": "stretches Ru–O"}, {"frequency_cm-1": 620, "symmetry": "E2u", "relative_intensity": null, "raman_active": false, "kinetic_energy": "O 93%", "motion": "stretches Ru–O"}, {"frequency_cm-1": 630, "symmetry": "E1u (⊥ c)", "relative_intensity": 100, "raman_active": false, "kinetic_energy": "O 89%", "motion": "stretches Ru–O"}, {"frequency_cm-1": 664, "symmetry": "A2u (∥ c)", "relative_intensity": 24, "raman_active": false, "kinetic_energy": "O 99%", "motion": "stretches Ru–O"}, {"frequency_cm-1": 713, "symmetry": "B2u", "relative_intensity": null, "raman_active": false, "kinetic_energy": "O 94%", "motion": "stretches Ru–O"}, {"frequency_cm-1": 746, "symmetry": "B1g", "relative_intensity": null, "raman_active": false, "kinetic_energy": "O 94%", "motion": "stretches Ru–O"}, {"frequency_cm-1": 749, "symmetry": "A1g", "relative_intensity": null, "raman_active": true, "kinetic_energy": "O 95%", "motion": "stretches Ru–O"}]}, "structure": {"cell": {"a": 5.757, "c": 14.155}, "sites": [["Ba", "2b", 0, 0, 0.25], ["Ba", "4f", "1/3", "2/3", 0.0889], ["Ni", "2a", 0, 0, 0], ["Ru", "4f", "1/3", "2/3", 0.6538], ["O", "6h", 0.5163, 0.0326, 0.25], ["O", "12k", 0.1708, 0.3416, 0.5832]], "relaxed_in": "r²SCAN+U (U = 2.4 eV on Ni)", "starting_structure": "a calculated one from the Materials Project"}, "ground_state": {"method": "r²SCAN+U", "program": "dft", "energy_above_hull_meV_per_atom": 0, "magnetic_order": "antiferromagnetic"}, "notes_on_the_results": {"notes": ["HSE06 gave no electronic permittivity. One of its runs stopped before its end. So PBEsol stood in for HSE06, with a U of 6.2 eV on Ni and 3.5 eV on Ru. In our tests PBEsol+U's value was 8 to 34% above HSE06's in seven magnets, and 81% in one with a narrow gap, so it doesn't compare well with another crystal's in HSE06.", "The Born charges, as means over directions and each element's atoms, are 2.87 for Ba, 3.15 for Ni, 4.62 for Ru and −2.34 for O. A line's dipole needn't follow from the mean Born charges, since their principal values run from 1.89 to 3.12 for Ba, from 3.93 to 6.02 for Ru and from −3.97 to −1.28 for O.", "The remaining notes are on the crystal's structure and ground state.", "In its magnetic order, a distortion shifts atoms by up to 0.05 Å, which is averaged out in the structure that is given.", "The crystal has moments on Ru, which has no U, and in our tests on such compounds the gap in r²SCAN+U was typically a third of HSE06's.", "The ground state leaves out spin–orbit coupling, which is strong on Ru, and can change or remove the moments, and with them the order and any gap."]}, "run_times": {"this_property": ["r²SCAN+U finite-difference Γ-point phonons with their ground state (60 atoms, 36 k-points, spin-polarised): 3.6 h on 16 vCPUs (AMD EPYC).", "r²SCAN+U single point with Berry-phase polarisation, 31 runs (60 atoms, 84 k-points, spin-polarised): 13 to 36 min each on 32 vCPUs (AMD EPYC), summing to 10 h.", "HSE06 single point (60 atoms, 12 k-points, spin-polarised): 2.8 min on 16 vCPUs (AMD EPYC).", "HSE06 DFPT permittivity and Born charges with their ground state, unfinished (60 atoms, 12 k-points, spin-polarised): 10 h on 32 vCPUs (AMD EPYC).", "PBEsol+U single point (60 atoms, 12 k-points, spin-polarised): 59 s on 4 vCPUs (AMD EPYC).", "PBEsol+U single point (60 atoms, 48 k-points, spin-polarised): 41 s on 16 vCPUs (AMD EPYC).", "PBEsol+U single point with band energies, 2 runs (60 atoms, 48 k-points, spin-polarised): 79 s (bands at 28 k-points) and 89 s (bands at 40 k-points) on 16 vCPUs (AMD EPYC).", "PBEsol+U DFPT permittivity and Born charges with their ground state (60 atoms, 36 k-points, 144-point k-mesh for the field's response in a reduced basis, spin-polarised): 52 min on 32 vCPUs (Intel Xeon).", "Together these used 735 vCPU-hours."]}}